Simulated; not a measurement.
{"what": "One Ar atom of 35 eV hits bare W(110), along the normal, as an ion from a plasma would", "aimed_at": "point 1 of an evenly scattered sequence", "series": "Other records change one of the energy, the projectile, the angle, the aim and the surface.", "method": "Born–Oppenheimer dynamics on r²SCAN forces from plane-wave PAW DFT in VASP, at a cutoff of 400 eV, with the PAW files W_sv_GW and Ar_GW, the Γ point, Gaussian smearing of 0.2 eV and no dipole correction. Our script moved the atoms by velocity Verlet, with a varying time step. The slab was relaxed in r²SCAN, to forces of 0.03 eV/Å, and starts at rest, with no thermal or zero-point motion. The Ar arrives as a neutral atom with 35 eV far from the surface, and stands for an ion that has been neutralised on its way in. The atoms at the slab's back are on weak springs, with friction and a mass of at least 16 daltons, so that they take up the shock as a deep solid would. Atoms over 5.4 Å to the side of the first contact have a weaker friction, which takes up what would have spread sideways, unless the projectile has touched them or they're off their sites. Spin-polarised states are tried as atoms come loose, but only for H and for those with two or more unpaired electrons when free, and not always for fast ones, which can be taken out from 1 Å beyond a bond's length. If a trial's state is lower, and the atom or group that gains the moment is loose, that gets the difference back as motion, having been pulled back by too high a state. Otherwise the difference is lost. Whatever comes clear of the slab is taken out of the cell, and its energy is corrected for the rest of its way by calculating it and the slab apart. The run ends 60 fs after the last atom had 1 eV or was on its way out, or at a limit of time or steps. It goes on for up to 510 fs after the hardest collision while a halogen, or a projectile heavier than He, is driven in and most of the energy is potential, since it may then rebound. If a bond has changed, an atom other than H is over 2 Å from its place, or the slab has gained or lost an atom, it's then relaxed with its back held, which is a sudden quench.", "surface": "The slab was cut from the bulk crystal, with 5 atomic layers. The lowest 2 are held at the bulk's places. For this impact it was repeated sideways, to 2.17 times the area. The cell is W₁₃₀, over 184 Å², and 8.9 Å thick. Here only 26 atoms count as its back, and the rest are free.", "known_errors": "This is one trajectory, and no yield or mean. The first collision changes smoothly with the aim and the energy, but what leaves and what damage stays can change wholly with a shift of a few tenths of an Å, as a real surface's vibrations would bring. The surface is undamaged, where one under a plasma is soon disordered. The electrons stay in their ground state, so an ion's neutralisation energy and any heating of the electrons are left out. Along the part of its path that lies no more than 1 Å outside the slab, Lindhard and Scharff's formula puts the projectile's loss to them at 0.6 eV (2% of its energy), which is only a rough guide for so slow an atom. The usual cells' sizes and frictions were tested with the learned potential NEP89 and a ZBL repulsion, on 780 impacts of Ar at 25 to 75 eV on 13 surfaces, against cells of about 800 to 1,500 atoms, which for the amorphous ones were wider but no deeper. The projectile's fate was the same in 97%, and the energy that it kept differed by a mean 0.4% of the impact's. Where either cell lost an atom off its top, both lost as many in about 70%. The counts of broken bonds differed by 28% of their mean. In r²SCAN this method passed our check against measured scattering and trapping of noble gases on Pt and W, which doesn't test damage or sputtering. For Xe of 4 to 14 eV on Pt(111), the 89 of 96 trajectories that left at the measured angles lost a mean 47% of their energy, against 53% measured at 800 K (Rettner, Barker and Bethune, Phys. Rev. Lett. 67, 2183 (1991), read off a later replot). Their mean error was 11% of the loss, and 34% of its larger changes, of which 94% had the right sign. That met the mark that we had set beforehand. Of He atoms of 8, 15 and 25 eV on W(100), in a narrower cell of 64 atoms with the c(2×2) reconstruction, 0 of 32, 4 of 32, 9 of 32 weren't reflected, which a thin slab and a short run overstate, against 1%, 6%, 20% measured (van Gorkum and Kornelsen, Radiat. Eff. 52, 25 (1980)). That met the mark that we had set beforehand.", "depths": "Depths count down from the host's top, which is the highest atom of its own elements in the slab at rest, outside any loose molecule, and are negative above that. Bonds are judged by distance.", "first_atoms_near_the_line_of_flight_in_r²SCAN": [{"atom": "W", "depth_Å": 0.0, "off_the_line_by_Å": 0.87, "bonded_to": "10 W", "its_shortest_bond_Å": 2.67, "Bader_charge_e": -0.06}, {"atom": "W", "depth_Å": 2.15, "off_the_line_by_Å": 0.84, "bonded_to": "14 W", "its_shortest_bond_Å": 2.67, "Bader_charge_e": 0.05}, {"atom": "W", "depth_Å": 4.4, "off_the_line_by_Å": 0.87, "bonded_to": "14 W", "its_shortest_bond_Å": 2.74, "Bader_charge_e": 0.01}, {"atom": "W", "depth_Å": 6.64, "off_the_line_by_Å": 0.84, "bonded_to": "14 W", "its_shortest_bond_Å": 2.67, "Bader_charge_e": 0.05}], "outcome_in_r²SCAN": "The Ar is reflected, and keeps 20.56 eV (58.7% of its energy). Nothing else leaves within 344 fs. No bond is left broken or new.", "the_trajectory_in_r²SCAN": {"fs": 344, "steps": 115, "the_projectile's_greatest_depth_Å": -0.96, "its_closest_approaches_Å": {"W": 1.52}, "what_came_clear": [{"what": "Ar", "through": "the top", "clear_after_fs": 89, "kinetic_energy_far_away_eV": 20.56, "degrees_from_the_normal": 35, "turned_by_degrees": 145, "cost_of_the_rest_of_its_way_when_taken_out_eV": 0.02}], "greatest_kinetic_energy_of_one_of_the_slab's_atoms_eV": {"W": {"in_the_trajectory": 9.54, "from_a_head-on_collision_of_two_free_atoms": 20.53}}, "where_the_energy_is_at_the_end_eV": {"the_motion_of_all_that_left": 20.56, "the_motion_of_all_that_stayed": 3.6, "potential_energy": 5.44, "taken_up_by_friction": 5.41, "lost_by_the_total's_error": 0.0}, "some_steps": {"columns": ["fs", "the projectile's depth, Å", "its kinetic energy, eV", "its nearest atom, Å", "the slab's kinetic energy, eV", "the potential energy, eV"], "rows": [[1.0, -4.17, 35.02, "W 4.26", 0.0, -0.03], [6.0, -3.52, 34.98, "W 3.63", 0.0, 0.0], [11.0, -2.87, 34.75, "W 3.00", 0.0, 0.21], [16.0, -2.22, 33.68, "W 2.39", 0.0, 1.28], [21.3, -1.58, 26.81, "W 1.81", 0.08, 8.01], [26.4, -1.12, 10.61, "W 1.52", 2.52, 22.03], [29.0, -1.01, 10.99, "W 1.59", 6.01, 17.98], [36.6, -0.98, 14.85, "W 1.89", 9.97, 10.19], [51.9, -1.73, 18.62, "W 2.22", 9.01, 7.38], [65.2, -2.77, 20.36, "W 3.28", 7.15, 7.5], [71.8, -3.3, 20.54, "W 3.59", 7.35, 7.12], [84.8, -4.36, 20.57, "W 4.44", 6.17, 8.25], [128.1, null, null, null, 4.12, 10.08], [338.1, null, null, null, 3.55, 5.57]]}}, "the_hardest_collision": {"about": "The step with the greatest force on the projectile, before anything had left. Its potential energy counts from the slab at rest and the projectile far away, and is a single point in each method on r²SCAN's structures. ", "fs": 26.4, "depth_Å": -1.12, "nearest_atom": "W", "distance_Å": 1.52, "r²SCAN_force_eV_per_Å": 75.0, "the_projectile's_kinetic_energy_eV": 10.61, "potential_energy_eV": {"r²SCAN": 22.03, "r²SCAN+rVV10": 21.81, "PBEsol": 20.97, "RPBE": 22.82}, "the_methods'_spread": "1.85 eV, which is 5% of the impact's energy"}, "starting_structure": {"about": "36 atoms at and beneath the first contact, relaxed in r²SCAN. All places are in Cartesian Å, with x and y from the aim, and z from the host's top. The line of flight crosses x = y = 0 at z = 2.00.", "cell": [[8.579, -10.784, 0.0], [13.821, 4.044, 0.0], [0.0, 0.0, 22.9]], "atoms": ["W -0.59 -0.64 0.00", "W -0.11 2.05 0.00", "W 2.27 0.71 0.00", "W 1.80 -1.99 0.00", "W -2.97 0.70 0.00", "W -1.06 -3.34 0.00", "W -3.45 -1.99 0.00", "W -2.49 3.40 0.00", "W 2.75 3.40 0.00", "W 4.66 -0.64 0.00", "W 0.37 4.75 0.00", "W 1.32 -4.69 0.00", "W 4.18 -3.34 0.00", "W 5.13 2.05 0.00", "W -5.35 2.05 0.00", "W -5.83 -0.64 0.00", "W 0.84 0.03 -2.15", "W -1.54 1.38 -2.15", "W -2.02 -1.32 -2.15", "W 0.37 -2.67 -2.15", "W 1.32 2.73 -2.15", "W 3.23 -1.32 -2.15", "W 3.70 1.38 -2.15", "W -1.06 4.07 -2.15", "W -4.40 0.03 -2.15", "W -2.49 -4.01 -2.15", "W -3.92 2.73 -2.15", "W 2.75 -4.01 -2.15", "W -0.11 -5.36 -2.15", "W -0.59 -0.64 -4.40", "W -0.11 2.05 -4.40", "W 2.27 0.70 -4.40", "W 1.80 -1.99 -4.40", "W -2.97 0.70 -4.40", "W -1.06 -3.34 -4.40", "W -3.45 -1.99 -4.40"]}, "run_times": ["r²SCAN relaxation in VASP, 2 runs (130 atoms): 6,508 to 8,967 s each on 32 vCPUs (AMD EPYC).", "single points of a free atom or molecule in VASP, in several spin states (r²SCAN) (1 atoms): 32 s on 16 vCPUs (AMD EPYC).", "a leg of a r²SCAN trajectory in VASP, 2 runs (131 atoms): 7,480 to 13,064 s each on 32 vCPUs (AMD EPYC, Intel Xeon).", "single points in VASP (r²SCAN, r²SCAN+rVV10, PBEsol, RPBE), 2 runs (130 to 131 atoms): 1,585 to 1,615 s each on 32 vCPUs (AMD EPYC, Intel Xeon).", "single points of a free atom or molecule in VASP, in several spin states (r²SCAN, r²SCAN+rVV10, PBEsol, RPBE) (1 atoms): 54 s on 16 vCPUs (AMD EPYC).", "r²SCAN single point in VASP, with Bader's charges by critic2 (130 atoms): 938 s on 32 vCPUs (AMD EPYC)."]}